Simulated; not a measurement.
{"material": "VAu₂ on InAlAs₂(001)", "family": "metallic compounds on III–V and II–VI semiconductors", "design": {"semiconductor": "InAlAs2", "face": "(001)", "contact": "VAu2"}, "name": "VAu₂ on InAlAs₂(001)", "semiconductor": "InAlAs2", "semiconductor_face": "(001)", "contact": "VAu2", "contact_structure": "relaxed from COD 1510476", "contact_space_group": "Cmcm", "spin": "none, so any magnetic order is left out", "terminating_element": null, "segregated_element": null, "method": "Periodic cells of alternating semiconductor and contact, each with two interfaces and its own orientation of the contact, which takes the strain. The learned potential PET-MAD chose each cell's endings and arrangement. Our DFT code then relaxed all but the semiconductor's middle in r²SCAN (PAW, 480 eV). A barrier joins r²SCAN's Fermi level to the bulk's HSE06 band edges through the electrostatic potential in that middle, with spin–orbit coupling in the valence edge. It and the interface energy are means of the cell's two interfaces. The interface energy is against the bulk semiconductor and the strained contact, whose strain energy is the learned potential's, at the chemical potentials given, which are in the middle of any range that is left free, and against the pure element for any added atoms. That with no reservoir has each cell at the potentials that favour it least, of those that the two crystals allow with the difference between the two mixed elements held as given. A relaxation has settled once its forces are under 0.12 eV/Å and the next step promises under 0.03 eV, or once they are under 0.35 eV/Å and two steps have gained under 0.03 eV.", "check_against_measurements": {"summary": "This method failed its comparison with measurements on such contacts. Against 47 published barriers of cleanly laid contacts on III–V crystals, nearly all pure metals and two on an antimony-covered face, it was 0.30 eV off (root mean square), and 0.19 eV too low on average. The difference between two contacts on one crystal was 0.22 eV off, which is worse than the 0.17 eV of predicting none, though the difference between two semiconductors under one metal did beat that. These compounds, the ordered alloys and interface energies are unchecked. So these values are this method's, and aren't known to be a real contact's.", "properties": {}}, "notes": ["arsenic's chemical potential is against its layers as r²SCAN relaxed them, which lie much further apart than in grey arsenic", "every interface is clean and at 0 K; the search lets the outer 3 to 4 Å of each crystal mix, which for a reactive metal can take up most or all of the contact, as that may be only 11 Å thick", "the search is short and can miss the lowest arrangement, and the barriers have no image lowering or band bending", "the k-mesh is shifted to leave out the zone's centre, so states at a band's very edge aren't sampled; a negative barrier means that the Fermi level lies in the band, and its size is rough", "VASP supplied the band edges' small steps from the k-mesh to the true extrema, and the spin–orbit shift", "the two mixed elements' chemical potentials differ as the energies of formation of InAs and AlAs do, or as nearly as the contact allows", "InAlAs₂ is an ordered crystal, which stands for the alloy with equal parts"], "caution": "Some of these results are doubtful; see the notes after them.", "electron_barrier_eV": 0.71, "hole_barrier_eV": 0.65, "hse06_band_gap_eV": 1.36, "interface_energy_J_per_m2": 0.57, "interface_energy_with_no_reservoir_J_per_m2": 0.76, "values_are": "means over the cells", "cells_without_a_result": 2, "barrier_standard_error_eV": 0.13, "barrier_standard_error_is": "from the difference between a cell's two interfaces", "chemical_potentials_against_the_elements_eV": {"In": -0.37, "Al": -0.85, "As": -0.37, "V": 0.02, "Au": 0.02}, "cells": [{"contact_face": "(001)", "contact_strains_percent": [2.1, -1.2], "area_angstrom2": 103.6, "formula": "Al24As48Au72In30V35", "electron_barrier_eV": 0.73, "hole_barrier_eV": 0.63, "interface_energy_J_per_m2": 0.55, "rough_electron_barriers_at_the_semiconductors_upper_and_lower_faces_from_the_field_in_its_middle_eV": [0.98, 0.48], "k_mesh": [4, 2, 1], "largest_force_eV_per_angstrom": 0.087, "relaxation_settled": true, "thickest_mixed_layer_angstrom": 0.0, "contact_atoms": 107, "contact_atoms_over_3.6_angstrom_from_the_semiconductors": 81, "structure_from_the_learned_potential": {"lattice_angstrom": [[-8.311, 0.0, 0.0], [-4.156, -12.467, 0.0], [0.071, 1.326, 42.675]], "species": ["Au", "Au", "Au", "Au", "Au", "Au", "Au", "Au", "Au", "Au", "V", "V", "V", "V", "V", "V", "V", "V", "V", "V", "Au", "Au", "Au", "Au", "Au", "Au", "Au", "Au", "Au", "Au", "Au", "Au", "In", "In", "In", "In", "In", "In", "As", "As", "As", "As", "As", "As", "Al", "Al", "Al", "Al", "Al", "Al", "As", "As", "As", "As", "As", "As", "In", "In", "In", "In", "In", "In", "As", "As", "As", "As", "As", "As", "Al", "Al", "Al", "Al", "Al", "Al", "As", "As", "As", "As", "As", "As", "In", "In", "In", "In", "In", "In", "As", "As", "As", "As", "As", "As", "Al", "Al", "Al", "Al", "Al", "Al", "As", "As", "As", "As", "As", "As", "In", "In", "In", "In", "In", "In", "As", "As", "As", "As", "As", "As", "Al", "Al", "Al", "Al", "Al", "Al", "As", "As", "As", "As", "As", "As", "In", "In", "In", "In", "In", "In", "Au", "Au", "Au", "Au", "Au", "Au", "Au", "Au", "Au", "Au", "V", "V", "V", "V", "V", "Au", "Au", "Au", "Au", "Au", "Au", "Au", "Au", "Au", "Au", "V", "V", "V", "V", "V", "V", "V", "V", "V", "V", "Au", "Au", "Au", "Au", "Au", "Au", "Au", "Au", "Au", "Au", "Au", "Au", "Au", "Au", "Au", "V", "V", "V", "V", "V", "Au", "Au", "Au", "Au", "Au", "V", "V", "V", "V", "V", "Au", "Au", "Au", "Au", "Au", "Au", "Au", "Au", "Au", "Au"], "cartesian_positions_angstrom": [[-9.764, -8.644, -15.188], [-5.615, -6.16, -15.155], [-2.867, -6.154, -15.165], [-1.448, -3.653, -15.145], [-5.624, -1.176, -15.169], [-7.023, -8.649, -15.185], [-7.024, -3.649, -15.143], [-2.858, -1.18, -15.163], [-11.186, -11.195, -15.156], [-5.616, -11.202, -15.14], [-8.395, -6.191, -14.905], [-4.236, -3.75, -14.918], [-4.24, -8.745, -14.915], [-8.398, -11.26, -14.907], [-8.396, -1.25, -14.695], [-4.236, -4.938, -13.119], [-8.396, -12.444, -13.152], [-8.381, -7.344, -13.171], [-4.248, -9.951, -13.159], [-8.394, -2.499, -12.99], [-5.633, -2.648, -12.712], [-9.828, -10.129, -12.767], [-2.866, -2.649, -12.717], [-5.652, -7.616, -12.67], [-2.82, -7.586, -12.703], [-6.993, -10.124, -12.749], [-9.793, -5.04, -12.598], [-6.979, -5.06, -12.6], [-1.481, -0.146, -12.414], [-7.006, -0.15, -12.441], [-8.426, -8.604, -10.792], [-4.158, -8.972, -10.692], [-10.302, -6.43, -10.297], [-6.353, -6.403, -10.295], [-2.029, -1.886, -10.284], [-6.237, -1.765, -10.257], [-10.391, -11.05, -10.195], [-6.218, -11.004, -10.213], [-4.165, -6.236, -8.75], [-4.131, -2.058, -8.686], [-8.295, -10.427, -8.626], [-8.295, -2.085, -8.646], [-4.141, -10.414, -8.534], [-8.32, -6.175, -8.555], [-8.309, -8.297, -7.264], [-8.306, -4.108, -7.214], [-4.154, -8.248, -7.26], [-4.151, -4.159, -7.329], [-4.15, -0.04, -7.241], [-0.003, -0.069, -7.221], [-10.388, -8.312, -5.92], [-2.098, -4.151, -5.924], [-6.231, -8.313, -5.918], [-6.203, -4.151, -5.924], [-10.384, -12.469, -5.908], [-6.235, -12.467, -5.901], [-10.389, -10.389, -4.298], [-2.078, -6.233, -4.298], [-6.233, -10.389, -4.298], [-6.233, -6.233, -4.298], [-6.233, -2.078, -4.298], [-2.078, -2.078, -4.298], [-8.311, -10.389, -2.695], [-8.311, -6.233, -2.695], [-4.156, -10.389, -2.695], [-4.156, -6.233, -2.695], [-4.156, -2.078, -2.695], [-8.311, -2.078, -2.695], [-8.311, -8.311, -1.348], [-8.311, -4.156, -1.348], [-4.156, -8.311, -1.348], [-4.156, -4.156, -1.348], [-4.156, 0.0, -1.348], [0.0, 0.0, -1.348], [-10.389, -8.311, 0.0], [-2.078, -4.156, 0.0], [-6.233, -8.311, 0.0], [-6.233, -4.156, 0.0], [-10.389, -12.467, 0.0], [-6.233, -12.467, 0.0], [-10.389, -10.389, 1.603], [-2.078, -6.233, 1.603], [-6.233, -10.389, 1.603], [-6.233, -6.233, 1.603], [-6.233, -2.078, 1.603], [-2.078, -2.078, 1.603], [-8.311, -10.389, 3.206], [-8.311, -6.233, 3.206], [-4.156, -10.389, 3.206], [-4.156, -6.233, 3.206], [-4.156, -2.078, 3.206], [-8.311, -2.078, 3.206], [-8.311, -8.311, 4.554], [-8.311, -4.156, 4.554], [-4.156, -8.311, 4.554], [-4.156, -4.156, 4.554], [-4.156, 0.0, 4.554], [0.0, 0.0, 4.554], [-10.391, -8.303, 5.901], [-2.079, -4.178, 5.901], [-6.233, -8.303, 5.9], [-6.233, -4.176, 5.901], [-10.39, -12.47, 5.902], [-6.234, -12.472, 5.901], [-2.072, -2.095, 7.496], [-6.246, -2.094, 7.496], [-6.245, -10.382, 7.499], [-10.384, -10.382, 7.501], [-6.225, -6.24, 7.539], [-2.094, -6.242, 7.54], [-4.157, -2.153, 9.086], [-4.159, -10.332, 9.093], [-8.312, -10.422, 9.109], [-8.314, -2.059, 9.106], [-8.314, -6.243, 9.125], [-4.159, -6.249, 9.187], [-4.156, -0.085, 10.402], [-4.158, -12.402, 10.407], [-8.313, -4.144, 10.456], [-8.315, -8.339, 10.463], [-4.159, -4.166, 10.537], [-4.16, -8.327, 10.554], [-2.081, -0.013, 11.749], [-6.232, -0.016, 11.745], [-2.055, -4.145, 11.869], [-6.261, -4.147, 11.87], [-10.362, -8.346, 11.884], [-6.27, -8.344, 11.885], [-1.478, -2.017, 13.357], [-6.834, -2.018, 13.359], [-9.788, -6.232, 13.394], [-9.825, -10.487, 13.369], [-6.824, -10.485, 13.369], [-6.853, -6.232, 13.399], [-6.914, -3.864, 15.64], [-1.41, -3.86, 15.641], [-11.095, -11.336, 15.677], [-2.774, -1.346, 15.686], [-5.542, -11.338, 15.677], [-5.558, -1.346, 15.697], [-9.739, -8.784, 15.675], [-6.893, -8.788, 15.673], [-2.788, -6.318, 15.768], [-5.54, -6.32, 15.774], [-8.317, -1.254, 16.011], [-8.316, -11.169, 15.957], [-8.316, -6.252, 16.01], [-4.16, -8.651, 16.165], [-4.161, -3.664, 16.166], [-1.376, -2.374, 18.169], [-6.958, -2.374, 18.167], [-6.956, -12.345, 18.151], [-9.688, -12.344, 18.157], [-9.685, -7.369, 18.195], [-6.959, -7.37, 18.192], [-11.101, -9.879, 18.193], [-5.542, -9.88, 18.196], [-2.787, -4.866, 18.22], [-5.545, -4.865, 18.224], [-4.164, -2.474, 17.926], [-4.163, -7.488, 17.961], [-8.32, -9.969, 17.796], [-8.321, -4.961, 17.841], [-4.164, -12.453, 17.9], [-8.322, -2.777, 20.664], [-8.321, -12.745, 20.664], [-4.166, -10.267, 20.664], [-8.321, -7.764, 20.666], [-4.166, -5.261, 20.686], [-1.364, -5.398, 20.509], [-5.528, -2.898, 20.494], [-5.526, -12.874, 20.478], [-9.675, -10.387, 20.491], [-5.526, -7.896, 20.504], [-6.97, -5.398, 20.509], [-2.805, -2.898, 20.495], [-11.119, -12.874, 20.479], [-6.969, -10.386, 20.49], [-2.807, -7.896, 20.505], [-6.949, -3.702, 22.851], [-6.947, -13.682, 22.842], [-11.105, -11.192, 22.844], [-6.948, -8.7, 22.844], [-2.794, -6.201, 22.85], [-8.321, -6.324, 22.849], [-4.166, -3.823, 22.858], [-4.166, -13.798, 22.846], [-8.32, -11.312, 22.839], [-4.166, -8.82, 22.854], [-1.382, -3.704, 22.852], [-9.694, -13.684, 22.841], [-5.538, -11.195, 22.845], [-9.693, -8.701, 22.845], [-5.538, -6.203, 22.851], [-8.32, -2.765, 25.034], [-8.32, -12.74, 25.012], [-4.167, -10.264, 25.031], [-8.32, -7.756, 25.016], [-4.166, -5.254, 25.017], [-1.372, -5.39, 25.193], [-5.529, -2.887, 25.208], [-5.52, -12.868, 25.204], [-9.68, -10.38, 25.193], [-5.525, -7.895, 25.194], [-6.96, -5.388, 25.192], [-2.804, -2.886, 25.205], [-11.123, -12.869, 25.196], [-6.962, -10.38, 25.194], [-2.808, -7.894, 25.19]]}, "structure_relaxed_in_r2scan": {"lattice_angstrom": [[-8.311, 0.0, 0.0], [-4.156, -12.467, 0.0], [0.031, 1.547, 42.526]], "species": ["Au", "Au", "Au", "Au", "Au", "Au", "Au", "Au", "Au", "Au", "V", "V", "V", "V", "V", "V", "V", "V", "V", "V", "Au", "Au", "Au", "Au", "Au", "Au", "Au", "Au", "Au", "Au", "Au", "Au", "In", "In", "In", "In", "In", "In", "As", "As", "As", "As", "As", "As", "Al", "Al", "Al", "Al", "Al", "Al", "As", "As", "As", "As", "As", "As", "In", "In", "In", "In", "In", "In", "As", "As", "As", "As", "As", "As", "Al", "Al", "Al", "Al", "Al", "Al", "As", "As", "As", "As", "As", "As", "In", "In", "In", "In", "In", "In", "As", "As", "As", "As", "As", "As", "Al", "Al", "Al", "Al", "Al", "Al", "As", "As", "As", "As", "As", "As", "In", "In", "In", "In", "In", "In", "As", "As", "As", "As", "As", "As", "Al", "Al", "Al", "Al", "Al", "Al", "As", "As", "As", "As", "As", "As", "In", "In", "In", "In", "In", "In", "Au", "Au", "Au", "Au", "Au", "Au", "Au", "Au", "Au", "Au", "V", "V", "V", "V", "V", "Au", "Au", "Au", "Au", "Au", "Au", "Au", "Au", "Au", "Au", "V", "V", "V", "V", "V", "V", "V", "V", "V", "V", "Au", "Au", "Au", "Au", "Au", "Au", "Au", "Au", "Au", "Au", "Au", "Au", "Au", "Au", "Au", "V", "V", "V", "V", "V", "Au", "Au", "Au", "Au", "Au", "V", "V", "V", "V", "V", "Au", "Au", "Au", "Au", "Au", "Au", "Au", "Au", "Au", "Au"], "cartesian_positions_angstrom": [[-9.718, -8.676, -15.181], [-5.56, -6.196, -15.098], [-2.82, -6.193, -15.107], [-1.388, -3.689, -15.122], [-5.561, -1.257, -15.191], [-6.971, -8.68, -15.182], [-6.979, -3.691, -15.116], [-2.806, -1.259, -15.19], [-11.125, -11.29, -15.102], [-5.561, -11.288, -15.106], [-8.344, -6.164, -14.961], [-4.184, -3.78, -14.922], [-4.189, -8.816, -14.846], [-8.345, -11.308, -14.934], [-8.34, -1.262, -14.714], [-4.178, -4.928, -13.1], [-8.337, -12.375, -13.298], [-8.336, -7.271, -13.29], [-4.18, -9.878, -13.224], [-8.332, -2.466, -12.978], [-5.574, -2.636, -12.747], [-9.756, -10.074, -12.797], [-2.776, -2.64, -12.747], [-5.624, -7.571, -12.638], [-2.748, -7.559, -12.654], [-6.909, -10.092, -12.805], [-9.733, -5.017, -12.598], [-6.92, -5.024, -12.592], [-1.421, -0.114, -12.445], [-6.921, -0.114, -12.44], [-8.302, -8.563, -10.862], [-4.162, -8.901, -10.674], [-10.261, -6.414, -10.292], [-6.333, -6.382, -10.274], [-2.057, -1.795, -10.296], [-6.265, -1.794, -10.29], [-10.381, -10.911, -10.241], [-6.232, -10.909, -10.245], [-4.14, -6.216, -8.721], [-4.158, -2.038, -8.682], [-8.305, -10.442, -8.595], [-8.318, -2.11, -8.655], [-4.149, -10.407, -8.53], [-8.306, -6.201, -8.532], [-8.304, -8.329, -7.255], [-8.311, -4.116, -7.208], [-4.149, -8.257, -7.26], [-4.152, -4.137, -7.324], [-4.155, -0.042, -7.227], [-0.002, -0.084, -7.238], [-10.384, -8.31, -5.909], [-2.102, -4.148, -5.915], [-6.226, -8.31, -5.909], [-6.206, -4.149, -5.916], [-10.394, -12.473, -5.898], [-6.229, -12.473, -5.896], [-10.389, -10.389, -4.298], [-2.078, -6.233, -4.298], [-6.233, -10.389, -4.298], [-6.233, -6.233, -4.298], [-6.233, -2.078, -4.298], [-2.078, -2.078, -4.298], [-8.311, -10.389, -2.695], [-8.311, -6.233, -2.695], [-4.156, -10.389, -2.695], [-4.156, -6.233, -2.695], [-4.156, -2.078, -2.695], [-8.311, -2.078, -2.695], [-8.311, -8.311, -1.348], [-8.311, -4.156, -1.348], [-4.156, -8.311, -1.348], [-4.156, -4.156, -1.348], [-4.156, 0.0, -1.348], [0.0, 0.0, -1.348], [-10.389, -8.311, 0.0], [-2.078, -4.156, 0.0], [-6.233, -8.311, 0.0], [-6.233, -4.156, 0.0], [-10.389, -12.467, 0.0], [-6.233, -12.467, 0.0], [-10.389, -10.389, 1.603], [-2.078, -6.233, 1.603], [-6.233, -10.389, 1.603], [-6.233, -6.233, 1.603], [-6.233, -2.078, 1.603], [-2.078, -2.078, 1.603], [-8.311, -10.389, 3.206], [-8.311, -6.233, 3.206], [-4.156, -10.389, 3.206], [-4.156, -6.233, 3.206], [-4.156, -2.078, 3.206], [-8.311, -2.078, 3.206], [-8.311, -8.311, 4.554], [-8.311, -4.156, 4.554], [-4.156, -8.311, 4.554], [-4.156, -4.156, 4.554], [-4.156, 0.0, 4.554], [0.0, 0.0, 4.554], [-10.39, -8.299, 5.9], [-2.078, -4.169, 5.901], [-6.232, -8.299, 5.9], [-6.233, -4.17, 5.901], [-10.39, -12.465, 5.9], [-6.233, -12.465, 5.9], [-2.068, -2.086, 7.493], [-6.243, -2.087, 7.493], [-6.24, -10.378, 7.498], [-10.382, -10.378, 7.498], [-6.219, -6.235, 7.533], [-2.092, -6.234, 7.533], [-4.156, -2.14, 9.072], [-4.155, -10.321, 9.084], [-8.311, -10.418, 9.093], [-8.311, -2.045, 9.095], [-8.311, -6.237, 9.105], [-4.155, -6.234, 9.173], [-4.156, -0.075, 10.395], [-4.155, -12.387, 10.405], [-8.311, -4.136, 10.434], [-8.311, -8.335, 10.443], [-4.155, -4.149, 10.524], [-4.155, -8.31, 10.542], [-2.086, -0.003, 11.73], [-6.226, -0.004, 11.732], [-2.046, -4.123, 11.84], [-6.264, -4.124, 11.84], [-10.35, -8.329, 11.859], [-6.272, -8.33, 11.859], [-1.488, -2.0, 13.362], [-6.822, -2.003, 13.362], [-9.802, -6.205, 13.394], [-9.838, -10.474, 13.372], [-6.782, -10.474, 13.373], [-6.818, -6.207, 13.392], [-6.919, -3.888, 15.651], [-1.39, -3.889, 15.649], [-11.082, -11.375, 15.691], [-2.772, -1.388, 15.71], [-5.542, -11.376, 15.692], [-5.54, -1.383, 15.711], [-9.716, -8.808, 15.664], [-6.905, -8.811, 15.667], [-2.775, -6.367, 15.783], [-5.537, -6.366, 15.784], [-8.312, -1.341, 15.924], [-8.313, -11.179, 15.9], [-8.31, -6.287, 15.942], [-4.156, -8.655, 16.14], [-4.156, -3.655, 16.153], [-1.359, -2.325, 18.123], [-6.956, -2.325, 18.122], [-6.953, -12.292, 18.085], [-9.674, -12.292, 18.087], [-9.666, -7.32, 18.14], [-6.957, -7.319, 18.14], [-11.097, -9.83, 18.137], [-5.528, -9.828, 18.137], [-2.779, -4.826, 18.157], [-5.535, -4.824, 18.157], [-4.158, -2.417, 17.956], [-4.156, -7.431, 17.974], [-8.316, -9.896, 17.825], [-8.314, -4.911, 17.851], [-4.16, -12.413, 17.835], [-8.31, -2.765, 20.607], [-8.309, -12.756, 20.555], [-4.154, -10.251, 20.603], [-8.311, -7.758, 20.605], [-4.153, -5.266, 20.621], [-1.348, -5.377, 20.428], [-5.519, -2.896, 20.418], [-5.511, -12.85, 20.385], [-9.661, -10.372, 20.407], [-5.514, -7.874, 20.431], [-6.959, -5.379, 20.43], [-2.792, -2.895, 20.419], [-11.112, -12.852, 20.386], [-6.96, -10.369, 20.408], [-2.793, -7.874, 20.432], [-6.927, -3.707, 22.774], [-6.93, -13.686, 22.73], [-11.084, -11.201, 22.744], [-6.929, -8.699, 22.754], [-2.771, -6.207, 22.77], [-8.306, -6.337, 22.771], [-4.148, -3.848, 22.796], [-4.15, -13.817, 22.741], [-8.307, -11.327, 22.744], [-4.148, -8.841, 22.777], [-1.369, -3.708, 22.775], [-9.679, -13.689, 22.729], [-5.526, -11.201, 22.744], [-9.68, -8.703, 22.756], [-5.525, -6.209, 22.772], [-8.309, -2.756, 24.936], [-8.31, -12.713, 24.87], [-4.155, -10.235, 24.905], [-8.311, -7.737, 24.912], [-4.153, -5.239, 24.925], [-1.368, -5.345, 25.099], [-5.514, -2.849, 25.115], [-5.504, -12.839, 25.074], [-9.679, -10.34, 25.073], [-5.512, -7.868, 25.107], [-6.94, -5.347, 25.1], [-2.793, -2.846, 25.113], [-11.112, -12.844, 25.075], [-6.946, -10.34, 25.074], [-2.799, -7.866, 25.109]]}}, {"contact_face": "(100)", "contact_strains_percent": [0.1, -4.9], "area_angstrom2": 86.3, "formula": "Al20As40Au64In25V24", "electron_barrier_eV": 0.69, "hole_barrier_eV": 0.67, "interface_energy_J_per_m2": 0.6, "rough_electron_barriers_at_the_semiconductors_upper_and_lower_faces_from_the_field_in_its_middle_eV": [0.79, 0.59], "depth_of_the_deepest_atom_whose_bonding_differs_from_the_bulks_angstrom": 4.5, "k_mesh": [4, 4, 1], "largest_force_eV_per_angstrom": 0.103, "relaxation_settled": true, "thickest_mixed_layer_angstrom": 2.3, "contact_atoms": 88, "contact_atoms_over_3.6_angstrom_from_the_semiconductors": 60, "structure_from_the_learned_potential": {"lattice_angstrom": [[4.156, 8.311, 0.0], [-8.311, 4.156, 0.0], [-2.152, 3.638, 42.209]], "species": ["V", "V", "V", "V", "V", "V", "V", "V", "Au", "Au", "Au", "Au", "Au", "Au", "Au", "Au", "Au", "Au", "Au", "Au", "Au", "In", "In", "Au", "As", "Au", "As", "As", "As", "Au", "In", "Al", "Al", "Al", "Al", "Al", "As", "As", "As", "As", "As", "As", "In", "In", "In", "In", "In", "As", "As", "As", "As", "As", "Al", "Al", "Al", "Al", "Al", "As", "As", "As", "As", "As", "In", "In", "In", "In", "In", "As", "As", "As", "As", "As", "Al", "Al", "Al", "Al", "Al", "As", "As", "As", "As", "As", "In", "In", "In", "In", "In", "As", "As", "As", "As", "As", "Al", "Al", "Al", "Al", "Al", "As", "As", "As", "As", "As", "In", "In", "In", "In", "In", "Au", "In", "Au", "Au", "Au", "In", "Au", "Au", "Au", "Au", "Au", "Au", "Au", "Au", "Au", "Au", "Au", "Au", "V", "V", "V", "V", "V", "V", "V", "V", "Au", "Au", "Au", "Au", "Au", "Au", "Au", "Au", "Au", "Au", "Au", "Au", "Au", "Au", "Au", "Au", "V", "V", "V", "V", "V", "V", "V", "V", "Au", "Au", "Au", "Au", "Au", "Au", "Au", "Au", "Au", "Au", "Au", "Au", "Au", "Au", "Au", "Au"], "cartesian_positions_angstrom": [[0.648, 4.51, -14.319], [-2.344, 2.475, -14.353], [-3.709, 6.227, -14.148], [-1.429, 0.368, -14.376], [-1.572, 10.367, -14.221], [-5.934, 5.699, -14.172], [-3.957, 9.815, -14.221], [-0.301, 6.633, -14.196], [-2.355, 8.187, -12.811], [-5.433, 7.935, -12.73], [-3.634, 0.673, -12.85], [2.018, 6.434, -12.866], [-4.3, 3.899, -12.864], [-7.441, 3.722, -12.895], [-0.118, 2.269, -12.77], [-1.59, 4.63, -12.817], [-3.408, 6.222, -11.292], [-4.133, 9.986, -11.068], [-1.422, 10.338, -11.349], [-6.215, 5.65, -11.336], [-0.434, 6.652, -11.352], [1.791, 4.876, -10.216], [-1.159, 0.096, -11.056], [-4.352, 4.046, -9.848], [0.029, 2.118, -8.62], [0.679, 8.974, -9.867], [-3.351, 6.318, -8.672], [-0.189, 6.048, -8.79], [-3.578, 10.363, -8.618], [-5.831, 6.73, -8.79], [-1.803, 3.062, -10.454], [-4.194, 4.331, -7.264], [-4.118, 8.316, -7.28], [0.022, 0.011, -7.307], [-0.055, 4.133, -7.211], [0.036, 8.14, -7.397], [-1.018, 10.385, -8.452], [-6.254, 4.207, -5.894], [-6.227, 8.334, -5.915], [2.077, 8.296, -5.98], [-2.14, 4.122, -5.895], [-2.023, 8.276, -5.906], [-2.078, 10.389, -4.298], [-6.233, 6.233, -4.298], [2.078, 6.233, -4.298], [-2.078, 2.078, -4.298], [-2.078, 6.233, -4.298], [-4.156, 2.078, -2.695], [-4.156, 6.233, -2.695], [-4.156, 10.389, -2.695], [0.0, 2.078, -2.695], [0.0, 6.233, -2.695], [-4.156, 4.156, -1.348], [-4.156, 8.311, -1.348], [0.0, 0.0, -1.348], [0.0, 4.156, -1.348], [0.0, 8.311, -1.348], [-6.233, 4.156, 0.0], [-6.233, 8.311, 0.0], [2.078, 8.311, 0.0], [-2.078, 4.156, 0.0], [-2.078, 8.311, 0.0], [-2.078, 10.389, 1.603], [-6.233, 6.233, 1.603], [2.078, 6.233, 1.603], [-2.078, 2.078, 1.603], [-2.078, 6.233, 1.603], [-4.156, 2.078, 3.206], [-4.156, 6.233, 3.206], [-4.156, 10.389, 3.206], [0.0, 2.078, 3.206], [0.0, 6.233, 3.206], [-4.156, 4.156, 4.554], [-4.156, 8.311, 4.554], [0.0, 0.0, 4.554], [0.0, 4.156, 4.554], [0.0, 8.311, 4.554], [-6.234, 4.161, 5.905], [-6.234, 8.299, 5.91], [2.077, 8.298, 5.9], [-2.078, 4.145, 5.901], [-2.077, 8.315, 5.902], [-2.079, 6.23, 7.494], [-2.09, 2.064, 7.501], [-2.071, 10.396, 7.507], [2.088, 6.223, 7.509], [-6.257, 6.227, 7.53], [0.001, 6.222, 9.105], [-4.151, 6.224, 9.106], [-4.153, 2.069, 9.131], [-4.139, 10.398, 9.123], [-0.039, 2.06, 9.142], [0.014, 8.289, 10.46], [-0.018, 4.154, 10.462], [-4.132, 8.311, 10.44], [-4.141, 4.156, 10.468], [-4.168, 12.452, 10.508], [-6.224, 8.291, 11.749], [-2.064, 8.204, 11.826], [-2.079, 4.218, 11.864], [-6.209, 4.204, 11.833], [2.045, 8.225, 11.885], [-2.081, 10.341, 13.338], [1.784, 6.063, 13.52], [-6.077, 6.314, 13.5], [-2.031, 2.083, 13.404], [-2.222, 6.215, 13.695], [-3.968, 8.404, 14.631], [-4.235, 12.128, 14.822], [0.16, 2.529, 15.153], [-0.251, 5.351, 15.404], [-4.365, 5.85, 15.594], [-4.092, 3.175, 15.222], [-1.269, 7.952, 15.82], [2.005, 9.4, 16.056], [-2.419, 10.433, 16.096], [2.439, 5.648, 16.141], [1.737, 3.182, 17.456], [-1.213, 3.306, 17.564], [-5.923, 4.495, 17.552], [-2.217, 5.894, 17.484], [-3.876, 8.368, 17.557], [0.743, 7.382, 17.601], [-4.45, 11.797, 17.618], [-0.015, 10.241, 17.72], [2.374, 5.618, 18.94], [2.294, 9.342, 18.999], [-2.44, 10.303, 18.964], [-4.461, 6.163, 19.046], [-1.564, 8.269, 18.921], [0.264, 5.099, 18.946], [-3.59, 4.159, 19.078], [0.314, 1.556, 19.088], [-4.468, 11.804, 20.446], [-0.204, 9.987, 20.504], [-6.493, 7.652, 20.44], [-2.129, 5.92, 20.4], [-3.791, 8.527, 20.466], [0.799, 7.313, 20.441], [-5.895, 4.341, 20.46], [-1.295, 3.203, 20.469], [-1.478, 7.904, 22.108], [2.69, 5.836, 22.088], [-3.548, 3.755, 22.069], [0.606, 1.688, 22.064], [-2.551, 10.49, 22.074], [2.063, 9.283, 22.052], [-4.565, 6.32, 22.051], [0.016, 5.111, 22.064], [-0.172, 9.811, 23.488], [-4.292, 11.996, 23.491], [-2.23, 5.633, 23.493], [-6.321, 7.806, 23.498], [-3.902, 8.456, 23.493], [0.793, 7.434, 23.482], [-5.964, 4.315, 23.481], [-1.293, 3.273, 23.488], [-2.561, 10.472, 24.89], [2.068, 9.279, 24.916], [-4.579, 6.314, 24.927], [0.018, 5.131, 24.893], [-1.457, 7.897, 24.922], [2.71, 5.861, 24.905], [-3.522, 3.735, 24.913], [0.63, 1.687, 24.893], [0.842, 7.318, 26.548], [-3.807, 8.518, 26.521], [-1.209, 3.142, 26.508], [-5.895, 4.31, 26.473], [-0.195, 9.991, 26.488], [-4.449, 11.855, 26.556], [-2.172, 5.827, 26.521], [-6.519, 7.719, 26.508]]}, "structure_relaxed_in_r2scan": {"lattice_angstrom": [[4.156, 8.311, 0.0], [-8.311, 4.156, 0.0], [-2.157, 3.682, 41.926]], "species": ["V", "V", "V", "V", "V", "V", "V", "V", "Au", "Au", "Au", "Au", "Au", "Au", "Au", "Au", "Au", "Au", "Au", "Au", "Au", "In", "In", "Au", "As", "Au", "As", "As", "As", "Au", "In", "Al", "Al", "Al", "Al", "Al", "As", "As", "As", "As", "As", "As", "In", "In", "In", "In", "In", "As", "As", "As", "As", "As", "Al", "Al", "Al", "Al", "Al", "As", "As", "As", "As", "As", "In", "In", "In", "In", "In", "As", "As", "As", "As", "As", "Al", "Al", "Al", "Al", "Al", "As", "As", "As", "As", "As", "In", "In", "In", "In", "In", "As", "As", "As", "As", "As", "Al", "Al", "Al", "Al", "Al", "As", "As", "As", "As", "As", "In", "In", "In", "In", "In", "Au", "In", "Au", "Au", "Au", "In", "Au", "Au", "Au", "Au", "Au", "Au", "Au", "Au", "Au", "Au", "Au", "Au", "V", "V", "V", "V", "V", "V", "V", "V", "Au", "Au", "Au", "Au", "Au", "Au", "Au", "Au", "Au", "Au", "Au", "Au", "Au", "Au", "Au", "Au", "V", "V", "V", "V", "V", "V", "V", "V", "Au", "Au", "Au", "Au", "Au", "Au", "Au", "Au", "Au", "Au", "Au", "Au", "Au", "Au", "Au", "Au"], "cartesian_positions_angstrom": [[0.624, 4.535, -14.201], [-2.312, 2.585, -14.247], [-3.729, 6.206, -14.113], [-1.441, 0.385, -14.283], [-1.645, 10.34, -14.157], [-6.003, 5.582, -14.098], [-3.967, 9.694, -14.185], [-0.244, 6.732, -14.156], [-2.334, 8.101, -12.797], [-5.472, 7.862, -12.742], [-3.673, 0.743, -12.858], [2.07, 6.437, -12.868], [-4.31, 3.871, -12.835], [-7.532, 3.649, -12.861], [-0.113, 2.321, -12.744], [-1.609, 4.782, -12.778], [-3.496, 6.23, -11.248], [-4.169, 9.883, -11.058], [-1.469, 10.318, -11.333], [-6.282, 5.568, -11.314], [-0.35, 6.728, -11.303], [1.663, 4.8, -10.37], [-1.249, 0.102, -11.07], [-4.392, 4.036, -9.821], [-0.029, 2.103, -8.643], [0.628, 9.045, -9.839], [-3.394, 6.335, -8.625], [-0.2, 6.007, -8.758], [-3.623, 10.361, -8.621], [-5.895, 6.72, -8.794], [-1.843, 3.103, -10.526], [-4.193, 4.332, -7.256], [-4.118, 8.33, -7.258], [0.015, 0.003, -7.305], [-0.036, 4.091, -7.206], [0.065, 8.13, -7.428], [-1.058, 10.393, -8.413], [-6.253, 4.202, -5.893], [-6.227, 8.332, -5.896], [2.076, 8.297, -5.97], [-2.13, 4.124, -5.892], [-2.006, 8.277, -5.915], [-2.078, 10.389, -4.298], [-6.233, 6.233, -4.298], [2.078, 6.233, -4.298], [-2.078, 2.078, -4.298], [-2.078, 6.233, -4.298], [-4.156, 2.078, -2.695], [-4.156, 6.233, -2.695], [-4.156, 10.389, -2.695], [0.0, 2.078, -2.695], [0.0, 6.233, -2.695], [-4.156, 4.156, -1.348], [-4.156, 8.311, -1.348], [0.0, 0.0, -1.348], [0.0, 4.156, -1.348], [0.0, 8.311, -1.348], [-6.233, 4.156, 0.0], [-6.233, 8.311, 0.0], [2.078, 8.311, 0.0], [-2.078, 4.156, 0.0], [-2.078, 8.311, 0.0], [-2.078, 10.389, 1.603], [-6.233, 6.233, 1.603], [2.078, 6.233, 1.603], [-2.078, 2.078, 1.603], [-2.078, 6.233, 1.603], [-4.156, 2.078, 3.206], [-4.156, 6.233, 3.206], [-4.156, 10.389, 3.206], [0.0, 2.078, 3.206], [0.0, 6.233, 3.206], [-4.156, 4.156, 4.554], [-4.156, 8.311, 4.554], [0.0, 0.0, 4.554], [0.0, 4.156, 4.554], [0.0, 8.311, 4.554], [-6.234, 4.165, 5.904], [-6.234, 8.298, 5.908], [2.077, 8.305, 5.897], [-2.077, 4.147, 5.898], [-2.078, 8.318, 5.901], [-2.081, 6.231, 7.492], [-2.085, 2.067, 7.502], [-2.067, 10.4, 7.506], [2.092, 6.226, 7.502], [-6.252, 6.229, 7.536], [0.004, 6.218, 9.082], [-4.148, 6.231, 9.102], [-4.151, 2.072, 9.116], [-4.14, 10.415, 9.107], [-0.038, 2.052, 9.135], [0.029, 8.288, 10.435], [-0.034, 4.151, 10.446], [-4.126, 8.33, 10.423], [-4.142, 4.155, 10.461], [-4.176, 12.453, 10.52], [-6.229, 8.288, 11.7], [-2.048, 8.218, 11.779], [-2.089, 4.245, 11.853], [-6.207, 4.206, 11.83], [2.037, 8.229, 11.893], [-1.975, 10.336, 13.345], [1.755, 6.027, 13.505], [-6.054, 6.341, 13.487], [-2.029, 2.111, 13.404], [-2.209, 6.268, 13.684], [-3.927, 8.534, 14.61], [-4.242, 12.121, 14.808], [0.166, 2.504, 15.131], [-0.257, 5.361, 15.401], [-4.415, 6.052, 15.68], [-3.955, 3.36, 15.332], [-1.326, 7.969, 15.885], [2.017, 9.353, 16.054], [-2.356, 10.523, 16.073], [2.44, 5.682, 16.128], [1.732, 3.255, 17.423], [-1.259, 3.265, 17.527], [-5.906, 4.535, 17.524], [-2.207, 5.882, 17.48], [-3.853, 8.509, 17.569], [0.73, 7.336, 17.589], [-4.436, 11.791, 17.601], [-0.042, 10.173, 17.67], [2.421, 5.667, 18.913], [2.23, 9.263, 18.939], [-2.399, 10.456, 18.948], [-4.48, 6.285, 18.94], [-1.548, 8.23, 18.875], [0.174, 5.048, 18.888], [-3.59, 4.099, 18.948], [0.334, 1.575, 18.983], [-4.412, 11.847, 20.372], [-0.164, 9.967, 20.401], [-6.465, 7.689, 20.334], [-2.186, 5.871, 20.312], [-3.768, 8.637, 20.379], [0.751, 7.254, 20.36], [-5.851, 4.475, 20.373], [-1.35, 3.134, 20.37], [-1.535, 7.882, 21.966], [2.673, 5.921, 21.966], [-3.616, 3.734, 21.96], [0.598, 1.784, 21.953], [-2.438, 10.57, 21.948], [2.08, 9.194, 21.946], [-4.492, 6.407, 21.937], [0.003, 5.034, 21.934], [-0.137, 9.714, 23.342], [-4.18, 12.041, 23.339], [-2.215, 5.557, 23.324], [-6.244, 7.87, 23.343], [-3.892, 8.603, 23.333], [0.694, 7.384, 23.336], [-5.97, 4.459, 23.338], [-1.386, 3.225, 23.335], [-2.447, 10.563, 24.724], [2.075, 9.178, 24.76], [-4.489, 6.418, 24.753], [-0.001, 5.042, 24.726], [-1.539, 7.886, 24.722], [2.679, 5.937, 24.722], [-3.598, 3.74, 24.724], [0.601, 1.781, 24.715], [0.741, 7.25, 26.333], [-3.789, 8.657, 26.316], [-1.313, 3.107, 26.295], [-5.87, 4.47, 26.268], [-0.162, 9.983, 26.287], [-4.403, 11.85, 26.346], [-2.163, 5.85, 26.359], [-6.497, 7.732, 26.32]]}}], "notes_on_the_results": {"notes": ["in 1 of its 2 cells the two crystals have mixed, so the interface isn't abrupt: the barrier there is that of the mixed layer found, and not of the contact's own crystal and face, and the interface energy includes the heat of that reaction, as far as this thin cell and short search let it go", "the search could add or remove atoms at the chemical potentials given, as if from a reservoir, and the interface energy includes what that gained; had the two crystals been their only source, with pure elements left over or the alloy's proportions shifted, the same cells would give 0.76 J/m², or less if those elements reacted in turn", "along (001) this ordered alloy is a stack of pure planes, and the search tried only three of each face's four endings, so which parent compound's layer meets the contact, and a surplus of up to a plane, may come from that limit or from only a slight preference"]}, "run_times": ["structure search with the learned potential PET-MAD, 8 runs (154 to 209 atoms): 488 to 1,393 s each on 16 vCPUs (AMD EPYC, Intel Xeon).", "r²SCAN relaxation in our DFT code, 2 runs (194 to 209 atoms): 569 to 681 s each on 60 vCPUs (AMD EPYC, Intel Xeon).", "r²SCAN single point in our DFT code, 2 runs (173 to 209 atoms): 169 to 353 s each on 60 vCPUs (AMD EPYC, Intel Xeon).", "r²SCAN relaxation in our DFT code, 2 runs (166 to 173 atoms): 819 to 1,104 s each on 16 vCPUs (AMD EPYC)."]}